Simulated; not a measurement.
{"formula": "CaIrGe3", "space_group": "I4mm", "property": "electric field gradients and quadrupole couplings", "method": {"name": "r²SCAN", "program": "dft", "known_error": "In our tests on 74 crystals, 83 quadrupole couplings of various elements lay typically 10% from the measured ones, and within 25% four times in five, though small ones can be far off."}, "notes": ["Spin–orbit coupling is left out, which can move the gradients at and beside Ir. In our tests it moved some heavy elements' by next to nothing, and Bi's in Bi₂Se₃ by over half."], "caution": "Some of these results are doubtful; see the notes after them.", "structure": {"cell": {"a": 4.413, "c": 10.004}, "sites": [["Ca", "2a", 0, 0, 0], ["Ir", "2a", 0, 0, 0.3511], ["Ge", "2a", 0, 0, 0.5877], ["Ge", "4b", 0, 0.5, 0.245]], "relaxed_in": "r²SCAN", "starting_structure": "a calculated one, made by putting other elements into a structure from the Materials Project or the Crystallography Open Database and relaxing it with the learned potential PET-OMat"}, "values": {"sites": null}, "ground_state": {"method": "r²SCAN", "program": "dft", "energy_above_hull_meV_per_atom": 1, "magnetic_order": "none"}, "notes_on_the_results": {"notes": ["The gradients are for atoms at rest. Vzz is the tensor's principal value of largest size, in 10²¹ V/m², and η its asymmetry. C_Q is the size of eQVzz/h, for ¹⁹¹Ir, which has spin 3/2 and Q = +816 mb (Stone, IAEA, INDC(NDS)-0833, 2021). A site's number counts its element's sites in the structure's order. None is given as a value, since a gradient at Ir didn't settle.", "The gradient at Ir didn't settle, since its Vzz of about −1.84 changes by 0.49 on a coarser mesh of k-points.", "Vzz at other sites: Ca +0.62, Ge1 −12.1, Ge2 +17.1.", "At another element's site that isn't called unsure, a coarser mesh of k-points may change the gradient by up to a quarter, or by 0.04 × 10²¹ V/m² where it is small."]}, "run_times": {"this_property": ["r²SCAN single point with electric field gradients, 2 runs (5 atoms, 800 eV cutoff): 66 s (2,025 k-points) and 2.2 min (4,096 k-points) on 4 vCPUs (AMD EPYC)."]}}